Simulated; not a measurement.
{"material": "amorphous SiO₂/largely crystalline HfO₂ with an oxide layer of 75% Na and 25% In", "family": "dipole layers between amorphous silica and largely crystalline hafnia", "design": {"dopant": "In", "codopant": "Na", "share": 75}, "added_cations_1e14_per_cm2": {"In": 1.81, "Na": 5.44}, "method": "Learned potentials made this structure. NEP89 quenched the two films, and PET-MAD relaxed them, and then, with every mass set to 25 u, melted the middle of the stack at 5000 K, held it at 3200 K for 4.5 ps, cooled it to 1400 K in 9 ps and then to 100 K, and relaxed it. r²SCAN at 500 eV (PAW, Γ point, dipole correction) then relaxed it for up to 12 steps, towards 0.12 eV/Å. Atoms tagged 0 stayed where the potentials put them, and those tagged 2 moved as one body. The undoped stacks' and crystalline oxides' values were calculated beforehand in the DFT code, with the same PAW files. A threshold shift is the vacuum step of a blank, which is the same stack with a layer of HfO₂, less this stack's.", "check_against_measurements": "This method missed its check: for six elements, differences between mean shifts were 0.32 V off, where 0.25 was allowed and predicting no change gives 0.44. That supports a large change's direction, and not its size. The other quantities are unchecked. No measured shift was compared for In. No measured shift was compared for Na.", "limits": "There is no silicon channel, gate metal or fixed charge, and the layer was put at the interface by hand. The potentials have no explicit long-range electrostatics. PET-MAD's energies favour large dipoles more than r²SCAN's do, so it probably exaggerates differences between layers. The slab's free faces can set its gap. The melt's height is fixed by an assumed volume for each oxide, which the added thickness mostly repeats.", "note": "This is one small glass. Its step scatters from glass to glass by 0.6 to 1.2 V, depending on the layer, so only the mean of many is a prediction. A state's shares are as the DFT code divides it among the atoms, and another division would give other shares.", "zero_of_the_shifts": "The blank only adds HfO₂ to HfO₂, which should shift nothing, yet its vacuum step lies 0.26 ± 0.05 V from that of the stack with no layer, for an unknown cause. So the zero of these shifts is unsure by about that much, and those from the blank were mostly more negative than the measured ones.", "threshold_shift_of_all_cells_V": {"mean": -1.382, "standard_error": 0.087, "cells": 126, "mean_from_the_stack_with_no_layer": -1.115}, "r2SCAN": {"vacuum_step_hafnia_less_silica_eV": -0.374, "slab_gap_eV": 3.77, "highest_filled_state_shares": {"O": 0.94, "Si": 0.0, "Hf": 0.06, "Na": 0.0, "In": 0.0}, "lowest_empty_state_shares": {"O": 0.59, "Si": 0.12, "Hf": 0.02, "Na": 0.08, "In": 0.18}, "threshold_shift_V": -1.087, "largest_force_left_eV_per_angstrom": 0.093, "dopants": {"In": {"effective_coordination_number": 4.89, "oxygen_bond_angstrom": 2.147, "share_of_its_oxygens_on_Si": 0.6, "share_of_its_oxygens_on_Hf": 0.4}, "Na": {"effective_coordination_number": 3.56, "oxygen_bond_angstrom": 2.352, "share_of_its_oxygens_on_Si": 0.55, "share_of_its_oxygens_on_Hf": 0.55}}, "Si_O_Si_bridges": 42, "oxygens_on_one_Si": 12, "O_O_bonds": 0}, "structure_from_the_learned_potentials": {"cell_angstrom": [10.5, 10.5, 28.0], "elements": "O Si O O O O O O O O O O O Si Si Si O O Si Si O O O O Si Si O Si Si O Si O Si O O O O Si O Si Si O O O Si O O O O O Si O O O O O O O Si O Si O Si O O Si Si Si Si O O O Hf O O Hf Hf O O O O O O O O O O O O Hf O O O Hf O Hf O O O O O O Hf O Hf O O Hf Hf Hf O O Hf O O O Hf Hf O O O O Hf O Hf Hf O Hf O Hf O Hf O O Hf Hf O O O Hf O O O Hf O O O O Na Na Na O Na In In Na O Na", "tags": "01100111000100001100110111110001100100111000001010010110000111100011001111121122222111212221111211212221112211212222112211212122112221122211121211111111111111", "positions_angstrom": [[9.02, 7.674, 5.946], [8.519, 8.893, 12.148], [3.418, 7.223, 10.427], [6.569, 7.898, 8.556], [5.704, 0.952, 7.598], [4.273, 5.917, 12.398], [8.416, 4.091, 14.68], [2.392, 1.646, 9.754], [7.184, 9.766, 6.008], [5.627, 4.313, 5.38], [6.888, 3.154, 7.265], [9.243, 10.425, 11.987], [9.786, 10.264, 5.906], [10.114, 6.482, 6.284], [3.222, 9.884, 6.226], [6.782, 3.162, 5.637], [9.676, 7.832, 12.588], [1.718, 7.402, 13.064], [4.653, 4.762, 6.646], [9.652, 3.538, 5.921], [5.626, 5.985, 10.207], [0.807, 7.247, 10.536], [3.261, 10.345, 7.778], [5.834, 2.432, 9.668], [7.571, 5.057, 13.73], [2.074, 7.789, 9.69], [1.977, 9.438, 9.707], [0.505, 6.964, 12.148], [9.175, 4.836, 8.543], [6.327, 1.685, 5.146], [5.993, 0.391, 6.074], [6.989, 10.418, 9.606], [8.665, 1.422, 12.421], [0.166, 2.249, 5.779], [3.303, 5.57, 6.221], [0.226, 5.321, 12.199], [5.41, 5.811, 7.612], [2.508, 6.942, 6.638], [7.222, 1.549, 11.676], [4.681, 5.104, 13.714], [7.63, 8.988, 9.213], [2.224, 7.022, 8.231], [3.272, 8.268, 6.146], [9.987, 6.098, 7.876], [8.67, 9.215, 6.437], [1.891, 0.118, 5.605], [8.185, 8.398, 10.601], [4.352, 3.371, 7.482], [4.815, 0.491, 11.004], [10.084, 5.055, 5.474], [0.534, 0.724, 6.308], [9.78, 4.371, 9.976], [1.067, 7.062, 5.927], [1.2, 10.124, 14.37], [8.191, 4.957, 12.19], [8.748, 9.251, 8.058], [8.274, 3.358, 5.065], [9.363, 3.619, 7.504], [5.638, 2.512, 8.071], [4.613, 2.141, 13.225], [6.233, 1.019, 10.508], [3.469, 4.349, 10.456], [9.563, 4.322, 11.637], [4.597, 10.316, 5.506], [0.81, 0.624, 7.938], [6.348, 6.304, 8.812], [3.248, 2.576, 13.962], [4.13, 5.773, 10.811], [2.168, 0.381, 8.828], [7.698, 5.417, 8.807], [7.189, 8.965, 13.061], [2.136, 2.325, 12.806], [8.625, 2.438, 15.754], [7.443, 6.541, 14.351], [2.09, 9.682, 16.826], [2.067, 0.836, 22.502], [9.692, 0.864, 19.05], [8.969, 3.791, 17.296], [3.816, 7.234, 22.934], [3.816, 10.042, 22.875], [7.315, 10.043, 22.883], [7.318, 1.985, 22.933], [3.817, 4.792, 22.88], [0.483, 9.744, 19.13], [6.994, 6.087, 18.572], [2.459, 4.269, 17.145], [9.057, 4.839, 20.926], [1.902, 1.632, 17.874], [9.065, 7.56, 21.119], [9.066, 0.838, 22.505], [5.565, 10.087, 20.921], [6.092, 4.384, 13.516], [4.477, 8.895, 14.114], [2.469, 10.18, 18.652], [6.826, 9.47, 16.056], [2.067, 6.086, 22.507], [7.81, 0.931, 18.858], [5.104, 7.605, 16.756], [9.056, 10.087, 20.921], [3.472, 4.195, 14.337], [7.314, 4.794, 22.888], [5.566, 4.838, 20.926], [5.568, 0.837, 22.506], [6.88, 1.705, 16.375], [5.572, 4.454, 18.811], [4.032, 3.224, 19.25], [3.816, 1.982, 22.933], [0.317, 3.423, 21.407], [6.132, 8.062, 14.853], [0.602, 3.619, 17.511], [2.064, 4.834, 20.924], [0.314, 2.717, 15.725], [3.818, 8.672, 21.404], [2.067, 2.308, 21.115], [5.567, 7.559, 21.121], [2.064, 10.083, 20.92], [1.119, 0.78, 15.925], [8.686, 5.019, 18.823], [0.314, 10.042, 22.872], [0.317, 7.234, 22.933], [4.49, 0.672, 17.912], [2.992, 1.853, 15.423], [0.317, 8.671, 21.403], [9.812, 0.81, 17.016], [7.317, 3.428, 21.41], [6.499, 0.177, 17.619], [7.318, 7.236, 22.935], [3.817, 3.423, 21.406], [0.047, 5.545, 18.197], [3.728, 2.499, 17.346], [0.318, 1.983, 22.932], [9.065, 6.089, 22.51], [5.569, 2.31, 21.121], [6.909, 8.939, 19.026], [5.496, 7.664, 18.646], [5.568, 6.088, 22.511], [9.067, 2.311, 21.119], [0.315, 4.793, 22.878], [7.319, 3.595, 19.349], [3.768, 5.839, 16.523], [4.214, 5.986, 18.584], [2.066, 7.557, 21.117], [5.06, 4.02, 16.918], [7.316, 8.677, 21.407], [8.509, 1.392, 14.006], [4.825, 6.242, 14.835], [3.764, 8.698, 19.251], [9.615, 2.693, 11.941], [0.008, 6.919, 16.237], [1.062, 0.343, 12.248], [2.017, 6.252, 19.152], [2.242, 6.948, 16.066], [6.158, 0.737, 14.15], [2.513, 8.504, 14.667], [3.685, 2.305, 11.288], [4.804, 8.818, 11.844], [0.027, 2.839, 19.284], [1.56, 3.783, 9.407]]}, "structure_after_r2SCAN": {"cell_angstrom": [10.5, 10.5, 28.0], "elements": "O Si O O O O O O O O O O O Si Si Si O O Si Si O O O O Si Si O Si Si O Si O Si O O O O Si O Si Si O O O Si O O O O O Si O O O O O O O Si O Si O Si O O Si Si Si Si O O O Hf O O Hf Hf O O O O O O O O O O O O Hf O O O Hf O Hf O O O O O O Hf O Hf O O Hf Hf Hf O O Hf O O O Hf Hf O O O O Hf O Hf Hf O Hf O Hf O Hf O O Hf Hf O O O Hf O O O Hf O O O O Na Na Na O Na In In Na O Na", "tags": "01100111000100001100110111110001100100111000001010010110000111100011001111121122222111212221111211212221112211212222112211212122112221122211121211111111111111", "positions_angstrom": [[9.02, 7.674, 5.946], [8.597, 8.915, 12.099], [3.469, 7.27, 10.384], [6.569, 7.898, 8.556], [5.704, 0.952, 7.598], [4.257, 5.947, 12.356], [8.505, 4.114, 14.558], [2.416, 1.65, 9.742], [7.184, 9.766, 6.008], [5.627, 4.313, 5.38], [6.888, 3.154, 7.265], [9.316, 10.444, 11.906], [9.786, 10.264, 5.906], [10.114, 6.482, 6.284], [3.222, 9.884, 6.226], [6.782, 3.162, 5.637], [9.739, 7.854, 12.564], [1.765, 7.413, 13.097], [4.653, 4.762, 6.646], [9.652, 3.538, 5.921], [5.651, 5.986, 10.21], [0.862, 7.237, 10.548], [3.261, 10.345, 7.778], [5.84, 2.428, 9.667], [7.642, 5.114, 13.663], [2.096, 7.801, 9.683], [1.97, 9.445, 9.697], [0.567, 6.972, 12.163], [9.175, 4.836, 8.543], [6.327, 1.685, 5.146], [5.993, 0.391, 6.074], [6.993, 10.407, 9.599], [8.725, 1.427, 12.373], [0.166, 2.249, 5.779], [3.303, 5.57, 6.221], [0.283, 5.326, 12.196], [5.41, 5.811, 7.612], [2.508, 6.942, 6.638], [7.267, 1.549, 11.651], [4.745, 5.173, 13.663], [7.637, 8.98, 9.211], [2.224, 7.022, 8.231], [3.272, 8.268, 6.146], [9.987, 6.098, 7.876], [8.67, 9.215, 6.437], [1.891, 0.118, 5.605], [8.243, 8.388, 10.57], [4.352, 3.371, 7.482], [4.831, 0.496, 10.998], [10.084, 5.055, 5.474], [0.534, 0.724, 6.308], [9.818, 4.388, 9.958], [1.067, 7.062, 5.927], [1.333, 10.191, 14.285], [8.238, 5.017, 12.112], [8.748, 9.251, 8.058], [8.274, 3.358, 5.065], [9.363, 3.619, 7.504], [5.638, 2.512, 8.071], [4.711, 2.236, 13.137], [6.254, 1.01, 10.512], [3.481, 4.389, 10.383], [9.611, 4.347, 11.62], [4.597, 10.316, 5.506], [0.81, 0.624, 7.938], [6.348, 6.304, 8.812], [3.35, 2.646, 13.899], [4.14, 5.803, 10.774], [2.168, 0.381, 8.828], [7.698, 5.417, 8.807], [7.268, 9.015, 13.0], [2.222, 2.391, 12.761], [8.778, 2.5, 15.676], [7.543, 6.589, 14.303], [2.256, 9.752, 16.735], [2.27, 0.938, 22.396], [9.858, 0.949, 18.978], [9.148, 3.886, 17.167], [4.019, 7.336, 22.828], [4.019, 10.144, 22.768], [7.518, 10.145, 22.776], [7.521, 2.087, 22.826], [4.02, 4.894, 22.773], [0.665, 9.837, 19.042], [7.191, 6.174, 18.481], [2.629, 4.339, 17.076], [9.26, 4.941, 20.82], [2.072, 1.713, 17.778], [9.269, 7.662, 21.012], [9.269, 0.94, 22.398], [5.768, 10.189, 20.814], [6.156, 4.47, 13.444], [4.585, 8.981, 14.072], [2.659, 10.266, 18.556], [6.946, 9.56, 15.972], [2.27, 6.188, 22.4], [7.982, 1.02, 18.778], [5.284, 7.651, 16.68], [9.259, 10.189, 20.814], [3.564, 4.252, 14.308], [7.518, 4.896, 22.782], [5.769, 4.94, 20.819], [5.771, 0.939, 22.4], [7.033, 1.79, 16.315], [5.772, 4.538, 18.706], [4.245, 3.292, 19.15], [4.02, 2.084, 22.826], [0.52, 3.525, 21.3], [6.244, 8.142, 14.791], [0.769, 3.689, 17.399], [2.267, 4.936, 20.818], [0.48, 2.78, 15.6], [4.022, 8.774, 21.297], [2.27, 2.41, 21.008], [5.77, 7.661, 21.015], [2.267, 10.185, 20.813], [1.286, 0.854, 15.84], [8.884, 5.102, 18.718], [0.518, 10.144, 22.766], [0.521, 7.336, 22.826], [4.65, 0.755, 17.823], [3.15, 1.894, 15.345], [0.52, 8.773, 21.296], [9.979, 0.918, 16.933], [7.52, 3.53, 21.303], [6.657, 0.256, 17.555], [7.521, 7.338, 22.828], [4.02, 3.525, 21.3], [0.234, 5.625, 18.091], [3.902, 2.589, 17.266], [0.522, 2.085, 22.825], [9.268, 6.191, 22.403], [5.772, 2.412, 21.014], [7.102, 9.016, 18.91], [5.691, 7.732, 18.57], [5.771, 6.19, 22.404], [9.27, 2.413, 21.012], [0.519, 4.895, 22.771], [7.52, 3.685, 19.241], [3.916, 5.916, 16.472], [4.402, 6.06, 18.522], [2.27, 7.659, 21.01], [5.231, 4.106, 16.819], [7.519, 8.779, 21.3], [8.611, 1.39, 13.958], [4.905, 6.338, 14.746], [3.957, 8.788, 19.147], [9.656, 2.714, 11.892], [0.153, 6.984, 16.158], [1.124, 0.428, 12.195], [2.183, 6.365, 19.039], [2.386, 7.027, 16.059], [6.234, 0.818, 14.132], [2.633, 8.57, 14.654], [3.75, 2.356, 11.231], [4.792, 8.848, 11.825], [0.199, 2.946, 19.174], [1.551, 3.774, 9.448]]}, "run_times": ["melt and quench of 2 cells with the learned potential PET-MAD, 64 runs (158 atoms): 2,750 to 7,012 s each on 4 vCPUs (AMD EPYC, Intel Xeon).", "r²SCAN relaxation, 126 runs (158 atoms): 117 to 786 s each on 16 vCPUs (AMD EPYC, Intel Xeon).", "HSE06 single point, 4 runs (158 atoms): 365 to 646 s each on 16 vCPUs (AMD EPYC)."]}